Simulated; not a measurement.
{"formula": "Sr3SbBO3", "space_group": "P6_3/mmc", "property": "point defect", "of": {"defect": "Tb on Sr's site", "site": ["Sr", "2b", 0, 0, 0.25]}, "method": {"name": "r²SCAN supercell at one k-point, searched from several starting structures in PBEsol, corrected for its size, and set against HSE06's band edges, with the 4f electrons of Tb held in the core, as many as Tb³⁺ has", "program": "VASP 6.6.1, with our DFT code for the band edges and the permittivity, and pydefect 0.10.1 for the correction", "known_error": "This sort of defect wasn't checked systematically, but donors' levels deeper than 0.1 eV were 0.4 eV from measured ones on average, and anion vacancies' 0.6 eV; any level at which the 4f shell of Tb gains or loses an electron is missing, and so is any charge that needs one; formation energies were 0.5 eV off for Schottky and Frenkel pairs, nearly all in halides, and a like calculation of neutral oxygen vacancies was 0.8 eV off."}, "notes": ["Charges from +1 to −1 were calculated, in a supercell of 64 atoms whose images lie 10.7 Å apart. There, at one mean-value k-point, away from Γ, VASP relaxed eleven defect structures with PBEsol, and then, with r²SCAN, the best at each charge that the defect held. A relaxation stops, often at its first step in the second functional, once it is predicted to gain under 4 meV more in the first or 8 meV in the second, and that gain is counted. One that runs out of steps may have up to 50 meV left. The size correction (after Kumagai and Oba) uses a static permittivity of 10.4 to 11.3 by axis. Of two sites it is on the one that is lowest at a charge of +1, by 0.03 eV in PBEsol. Its other charges were started only there, and on another site its levels may differ.", "The competing phases have Tb only as trivalent, so a real phase with another valence could raise the defect's least cost.", "The 4f electrons of Tb are held in the core, so any band edge, level or trapping that they would bring is left out.", "The remaining notes are on the crystal's structure and ground state.", "The gap in r²SCAN is typically 20 to 30% too narrow, by our tests.", "With spin–orbit coupling a gap in r²SCAN is usually too narrow, so it needn't be nearer the real one than the gap without."], "caution": "Some of these results are doubtful; see the notes after them.", "structure": {"cell": {"a": 5.344, "c": 13.673}, "sites": [["Sr", "2b", 0, 0, 0.25], ["Sr", "4f", "1/3", "2/3", 0.6112], ["Sb", "2a", 0, 0, 0], ["B", "2c", "1/3", "2/3", 0.25], ["O", "6h", 0.4829, 0.9658, 0.25]], "relaxed_in": "r²SCAN", "starting_structure": "a calculated one, made by putting other elements into a structure from the Materials Project or the Crystallography Open Database and relaxing it with the learned potential PET-OMat"}, "values": {"host_band_gap_eV": 2.93, "stable_charges": [1, 0], "further_charges_may_be_stable": true, "transition_levels": [{"charges": "+1/0", "above_valence_band_eV": 2.4, "below_conduction_band_eV": 0.53, "kind": "electron localised at the defect"}], "formation_energy_with_fermi_level_at_valence_band_top_eV": {"+1": -0.7, "0": 1.7}, "formation_energy_with_fermi_level_in_mid_gap_eV": 0.76, "growth_for_these_energies": {"favours_the_defect": "most", "chemical_potentials_from_elements_at_0_K_eV": {"Tb": -2.68, "Sr": -2.04}, "in_equilibrium_with": ["solid SrB₆ from the Materials Project", "solid Tb₂O₃ from the Materials Project", "solid SrSb (structure by analogy)", "solid Tb₂SbO₂ from the Materials Project"]}, "unpaired_electrons_outside_4f_shells": {"+1": 0, "0": 1}, "capture_of_a_carrier": {"charge_before": 0, "captures": "hole", "zero_phonon_line_eV": 2.4, "relaxation_energy_eV": 0.39, "mean_phonon_energy_meV": 49, "huang_rhys_factor": 8.0, "classical_barrier_to_nonradiative_capture_eV": 2.58, "emission_peak_if_radiative_eV": 2.01, "emission_width_at_300_K_eV": 0.38}}, "ground_state": {"method": "r²SCAN", "program": "our DFT code", "energy_above_hull_meV_per_atom": 0, "magnetic_order": "none"}, "notes_on_the_results": {"notes": ["Aligned by the mean electrostatic potential, HSE06's valence-band top lies 0.24 eV below r²SCAN's, and its conduction-band bottom 0.12 eV above r²SCAN's, whose gap is 2.57 eV with the supercell's settings. These values leave out spin–orbit coupling, which narrows the ground state's gap by 0.15 eV. Unless it is said below, a deep level stays put while those edges move, so its depth changes by that edge's shift.", "At the level (+1/0) the electron is localised on a single Tb (one with 6 O and 2 Sb neighbours). Its energy is taken from the orbital that it fills, in the distorted cell with that orbital empty, since r²SCAN would spread it out, and moves with the conduction-band bottom from r²SCAN to HSE06. It isn't known whether the defect can turn negative, since no starting structure put a second electron into the first one's distortion.", "At a charge of +1, it has 6 O at 2.54 to 2.57 Å, 3 B at 3.01 Å and 2 Sb at 3.29 Å, where Sr had 6 O at 2.68 Å, 3 B at 3.09 Å and 2 Sb at 3.42 Å. At a charge of 0 the defect has the localised electron. 74% of its orbital is on one Tb. The Tb's 6 bonds to O, of 2.54 to 2.57 Å, change by between −0.05 and +0.17 Å, and its 2 bonds to Sb, of 3.29 Å, lengthen by between 0.02 and 0.06 Å.", "At a charge of 0 the defect can capture a hole from the valence-band top, which frees 2.40 eV. The atoms then move, by 2.2 amu^½ Å in mass-weighted distance, and give 0.39 eV to phonons, so the emission peaks at 2.01 eV. Of that relaxation, 0.16 eV is the correction for the cell's size, mostly for the ions' polarisation beyond it. The motion and its forces are only those within the cell. By the forces that set off that motion, the phonons' mean energy is 49 meV, and so the Huang–Rhys factor is 8.0. That makes the band 0.33 eV wide at half its height in the cold, and 0.38 eV at 300 K. The two states' parabolas cross 2.6 eV up, which is the classical barrier to capture without light. Any error in HSE06's gap passes into these energies. Stiff modes rule the phonons' mean energy, so the Huang–Rhys factor is a lower bound. This isn't the light of a transition within Tb's own d or f shells, which wasn't calculated. The hole is taken from its band's edge, though by this method it first traps itself in this crystal, by 0.32 eV, which would lower the zero-phonon line by as much. In our tests in GaN, this method's emission peaks were 0.15 to 0.9 eV too low.", "O₂ is taken as no richer than at 1000 K and 1 bar, and all else is at 0 K. With the Fermi level less than 0.70 eV above the valence-band top its energy is below zero, so it would form until it had pushed the Fermi level back.", "Only the nearest neighbours are listed, so longer bonds may be left out. HSE06 often makes so wide a gap too narrow, by a few tenths of an eV or, in the widest, by over 2 eV, so levels may lie further from one edge or both than is given, and one just inside the true gap may be missed. The edges' error also passes into the formation energies of charged states, and of those with a shallow or localised carrier."]}, "run_times": {"this_property": ["Our DFT code, r²SCAN single point (16 atoms, 50 k-points): 6 s on 4 vCPUs (AMD EPYC 9R45).", "Our DFT code, HSE06 single point with band energies (16 atoms, 50 k-points, bands at 3 k-points): 56 s on 16 vCPUs (AMD EPYC).", "Our DFT code, r²SCAN single point with band energies (16 atoms, 108 k-points, bands at 4 k-points): 11 s on 4 vCPUs (Intel Xeon Platinum 8375C).", "Our DFT code, r²SCAN DFPT Γ-point phonons, permittivity and Born charges with their ground state (16 atoms, 50 k-points, further k-points of its own for the field's response): 5.2 min on 4 vCPUs (Intel Xeon Platinum 8175M).", "pydefect, finite-size charge corrections, 16 runs: 1 to 3 s each on 4 vCPUs (AMD EPYC), summing to 39 s.", "Its runs, timed or not, include those on the perfect crystal, and any on an element, but not those behind its hull of competing phases."]}}